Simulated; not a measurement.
{"formula": "Ca3SiO", "space_group": "Pnma", "property": "point defect", "of": {"defect": "N on O's site"}, "method": {"name": "HSE06 supercell at one k-point, with the atoms held where r²SCAN left them after a search in PBEsol, and corrected for its size", "program": "VASP 6.6.1, with our DFT code for the band gap and the permittivities, and pydefect 0.10.1 for the correction", "known_error": "Only two deep acceptors' levels were checked, which were 0.06 and 0.13 eV deeper than measured."}, "notes": ["Charges from +1 to −1 were calculated, in a supercell of 80 atoms whose images lie 13.3 Å apart. There, at one mean-value k-point, away from Γ, VASP relaxed eight defect structures with PBEsol, and then, with r²SCAN, the best at each charge that the defect held. A relaxation stops, often at its first step in the second functional, once it is predicted to gain under 4 meV more in the first or 8 meV in the second, and that gain is counted. One that runs out of steps may have up to 50 meV left. The size correction (after Kumagai and Oba) uses a static permittivity of 28 to 32 by axis, from our DFT code's perturbation theory with r²SCAN. That functional gives this crystal a direct gap of only 0.33 eV, so the permittivity is a rough one, from a coarse k-mesh that avoids the points of high symmetry.", "Only the nearest neighbours are listed, so longer bonds may be left out.", "A shallow level's depth isn't the hybrid's own, since the model takes its mass and permittivity from the study in r²SCAN."], "caution": "Some of these results are doubtful; see the notes after them.", "structure": {"cell": {"a": 6.638, "b": 9.396, "c": 6.656}, "sites": [["Ca", "4c", -0.0016, 0.25, 0.035], ["Ca", "8d", 0.2366, 0.5177, 0.2634], ["Si", "4c", 0.0055, 0.25, 0.5009], ["O", "4a", 0, 0, 0]], "relaxed_in": "r²SCAN", "starting_structure": "a measured one from the Crystallography Open Database"}, "values": {"host_band_gap_eV": 0.61, "stable_charges": [0, -1], "transition_levels": [{"charges": "0/-1", "above_valence_band_eV": 0.0, "below_conduction_band_eV": 0.61, "kind": "shallow acceptor"}]}, "ground_state": {"method": "r²SCAN", "program": "our DFT code", "energy_above_hull_meV_per_atom": 0, "magnetic_order": "none"}, "notes_on_the_results": {"notes": ["VASP then ran HSE06 on two of the defect's structures and on the perfect cell, with the atoms held. Those are the states that were stable in r²SCAN or might become so, and the hybrid hasn't tested any other charge. The valence-band top is the perfect cell's highest level, moved by r²SCAN's step from its k-point to the true top, and the gap of 0.6 eV is HSE06's by our DFT code.", "As the Fermi level rises through the gap, the defect's charge goes from 0 to −1. (0/−1) is shallow: no deeper state of its hole was found, and a hydrogen-like model with a calculated band mass of 0.18 free-electron masses binds it by under 0.01 eV. No positive state was found to be stable in the gap.", "Counting from the valence-band top, the study from r²SCAN's energies, in the same gap, has (0/−1) shallow, under 0.01 eV from the valence-band top by a hydrogen-like model.", "At a charge of −1, it has 6 Ca at 2.33 Å, where O had 6 Ca at 2.36 Å.", "In HSE06 some of the charge is in a band at a charge of 0, so that state is left out.", "These further numbers aren't settled. A state at a charge of 0 isn't counted, since some of the charge is in a band. If it is counted, then by HSE06's own states, at 0 and −1, (0/−1) lies 0.18 eV inside the valence band. The energy of so spread a hole depends on the cell. At its one k-point, the perfect crystal's highest filled level lies 0.33 eV below the valence-band top, and the hole gains up to 0.08 eV by exchange with itself.", "The remaining notes are on the crystal's structure and ground state.", "In r²SCAN, a gap as narrow as this crystal's is often half the real one, or less."]}, "run_times": {"this_property": ["Our DFT code, r²SCAN single point (20 atoms, 24 k-points): 11 s on 4 vCPUs (AMD EPYC).", "Our DFT code, HSE06 single point (20 atoms, 32 k-points): 1.8 min on 16 vCPUs (AMD EPYC).", "Our DFT code, r²SCAN single point with band energies (20 atoms, 54 k-points, bands at 4 k-points): 20 s on 4 vCPUs (AMD EPYC).", "Our DFT code, r²SCAN DFPT permittivity and Born charges with their ground state (20 atoms, 24 k-points): 2.4 min on 16 vCPUs (AMD EPYC).", "Our DFT code, r²SCAN DFPT Γ-point phonons with their ground state (20 atoms, 24 k-points): 23 min on 16 vCPUs (AMD EPYC).", "pydefect, finite-size charge corrections, 8 runs: 2 to 4 s each on 4 vCPUs, summing to 18 s.", "Its runs, timed or not, include those on the perfect crystal, and the semilocal search for the defect's structures."]}}